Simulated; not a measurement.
{"step": "SiH4* + I* → SiH3* + HI*", "face": "TiSi(210)", "about": "Part of a network of reactions for the thermal atomic layer deposition of TiSi on itself. The slab was cut from the crystal at rev-vdW-DF2's lattice (a = 6.520, b = 3.632, c = 4.994 Å), and is 8.2 Å thick, with its lowest 56% of atoms held and Si outermost. In rev-vdW-DF2 it had the lowest surface energy of 38 endings of 9 low-index faces that aren't polar, each in its smallest cell, at chemical potentials midway between those of the film's equilibria with its two neighbouring solids. In rev-vdW-DF2's tests of this slab with Cl, CO and an adatom, a finer k-mesh than the energies' moved an energy of adsorption by up to 0.005 eV (0.3%), a wider cell (where the site was the same) by 0.006 eV (0.4%), and more held layers by 0.03 eV (1.6%), where the percentages are of those energies' mean size.", "method": "Plane-wave PAW DFT in our DFT code. rev-vdW-DF2 made the structures and vibrations, from starts that learned potentials proposed, and r²SCAN+rVV10, optB88-vdW and RPBE are single points on those structures. optB88-vdW is close kin to rev-vdW-DF2, so their agreement shows little, and RPBE has no dispersion, so it binds large fragments too weakly. A star marks what is adsorbed. Each fragment is alone in its cell on a clean face, where a film that grows is crowded and rough. Energies are electronic, with no zero-point energy unless they say so. The slab is Ti32Si32, with its lowest 36 atoms held, in a cell of 0.97 nm² by 25 Å, with a dipole correction. Its k-mesh is 2×2 shifted for structures and 3×3 shifted for energies, which are extrapolated from a Gaussian smearing of 0.2 eV. Each energy had a search for lower electronic states. rev-vdW-DF2's also tested for a magnet, and the other methods have spin only where it found one. Reactants and products are each at their lowest found, and apart, from runs that aren't among those timed here. For a metal complex that any cycle doses, a whole silane, H2, O2, O3 and N2O, that is only among the forms in which it lands from the gas.", "search": "The learned potential PET-MAD began 36 scans and 80 guesses with the bonds half made, and refined the lowest.", "known_errors": ["Against 9 binding energies of H, O and small molecules on Ru, Rh and Ir, derived from measurements, the mean absolute error was 0.33 eV (29% of the mean size) in rev-vdW-DF2, 0.49 (43%) in r²SCAN+rVV10, 0.33 (29%) in optB88-vdW and 0.29 (25%) in RPBE. In rev-vdW-DF2, all of them were too strong. RPBE's error is mostly that of NH₃ and two alkanes, which it binds too weakly or not at all. In rev-vdW-DF2, 7 differences between them of over 0.2 eV (0.61 on average) were 25% off, and 100% had the right sign. So rev-vdW-DF2 missed our pass mark (0.2 eV and 25%, with differences under 50% off and 85% right in sign). Trends between faces are barely tested. No measured case had a halogen, a precursor or a large ligand, or was on Mo or a compound.", "A random 162 steps were searched again on PET-MAD alone, about three times as hard and from another seed. In rev-vdW-DF2 its top was over 0.1 eV lower (about 14% of a typical barrier) in 24, and that much higher in 11. Only 10 of the lower ones were converged saddles that lead to the products, and those were at most 0.5 eV lower.", "As a test of the program alone, VASP made r²SCAN+rVV10 single points on the same structures for 1099 steps of smaller fragments without spin. Its barriers differed from our DFT code's by a mean 0.004 eV (0.6% of their mean size), and by at most 0.03."], "outcome": "Its barrier is unknown, which doesn't show that the step is slow. The search with the potential found no path from these reactants to these products.", "reaction_energy_eV": {"rev-vdW-DF2": 1.09, "r²SCAN+rVV10": 1.1, "optB88-vdW": 1.13, "RPBE": 0.96, "range": "0.17 eV, 16% of their mean size (0.04 eV without RPBE)", "signs": "agree"}, "run_times": ["a search for a fragment's poses with the learned potential PET-MAD (69 atoms): 277 s on 16 vCPUs (Intel Xeon).", "a search for a step's saddles with the learned potential PET-MAD (70 atoms): 1,887 s on 16 vCPUs (AMD EPYC)."]}